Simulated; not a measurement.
{"formula": "Sr5C4S", "space_group": "Cm", "property": "orbital make-up of the electronic states", "method": {"name": "r²SCAN+rVV10, with Löwdin's projections of the states", "program": "our DFT code", "known_error": "In our tests on 61 crystals, our DFT code and VASP agreed within 0.05 eV on a centre and 1 point on a share nine times in ten, but another choice of orbitals often changes a share by 10 to 60% of itself, and typically moves a centre by 0.1 eV, or by 0.3 for an early metal's d and 0.7 for a metal's p."}, "notes": ["Our DFT code projects the states on free atoms' orbitals, made orthogonal by Löwdin's method, and our own script averages over energy, so counts and shares are approximate."], "caution": "The crystal's structure or ground state is in some doubt; see the notes after the results.", "structure": {"cell": {"a": 22.274, "b": 5.78, "c": 4.322, "beta": 95.74}, "sites": [["Sr", "2a", 0, 0, 0], ["Sr", "2a", 0.1889, 0, 0.2545], ["Sr", "2a", 0.4003, 0, 0.4673], ["Sr", "2a", 0.5945, 0, 0.61], ["Sr", "2a", 0.7873, 0, 0.881], ["C", "2a", 0.0744, 0, 0.5109], ["C", "2a", 0.1145, 0, 0.7404], ["C", "2a", 0.6725, 0, 0.13], ["C", "2a", 0.712, 0, 0.3627], ["S", "2a", 0.4919, 0, 0.0216]], "relaxed_in": "r²SCAN+rVV10", "starting_structure": "a calculated one from the Open Quantum Materials Database"}, "values": {"filled_shells": null, "shares_at_the_fermi_level_percent": null}, "ground_state": {"method": "r²SCAN+rVV10", "program": "our DFT code", "energy_above_hull_meV_per_atom": 73, "magnetic_order": "ferromagnetic", "kind_of_order_is_decided_in_this_method": false}, "notes_on_the_results": {"notes": ["A run for this analysis departs from the ground state's: a moment differs by 0.83 μB. So one of the two isn't converged, or they are in different states. For that reason its figures, which follow, don't count as the crystal's values. Filled states per atom, of the shells that this analysis covers, with their centre, and in brackets their mean energies around the 10% and the 90% mark: C 2p, 3.3 electrons at −4.50 eV (−8.98 to −2.88); S 3p, 5.4 electrons at −3.83 eV (−4.44 to −3.37). Energies are from the Fermi level, and states are counted down to −17 eV. A shell may have gaps between its marks, and a little weight in a distant band can pull either one far out.", "A run for this analysis departs from the ground state's: a moment differs by 0.83 μB. So one of the two isn't converged, or they are in different states. For that reason its figures, which follow, don't count as the crystal's values. States at the Fermi level, per eV and per atom of each element: Sr 4d 0.389, C 2p 0.096 and S 3p 0.024. So the states there are 70% Sr 4d, 14% C 2p, 1% S 3p and 15% in other orbitals. The d shell of Sr is wide enough to take in part of its neighbours' states, so its share can be too high. All the states, of both spins, per eV and atom: 0.277 at the Fermi level. Below it they average 0.544 over 0.3 eV and 0.251 over 1.5 eV, and above it 0.421 and 0.496. Averaged over about 0.1 eV, the curve that gives those means has 0.548 at its own Fermi level, so the figures at the Fermi level depend much on how the states are smeared and sampled. Within 1.5 eV of the Fermi level, and averaged over about 0.1 eV, that density is highest (0.74) at +1.20 eV. It is lowest (0.14) at the lower end of that range.", "The remaining notes are on the crystal's structure and ground state.", "The magnetic order is undecided, since no order with opposed spins was tried. DFT often gives a metal weak moments that the real one lacks, so this one's may not be real."]}, "run_times": {"this_property": ["Our DFT code, r²SCAN+rVV10 single point with density of states, 4 runs (10 atoms, 2,160-point k-mesh for the density of states, spin-polarised): from 6.8 min (392 k-points) to 18 min (1,300 k-points) on 16 vCPUs (AMD EPYC), summing to 48 min.", "Of these, the runs added for the analysis of the shells (methods run: r²SCAN+rVV10) used 6.2 vCPU-hours.", "Of these, the runs added for the analysis of the Fermi level (methods run: r²SCAN+rVV10) used 6.7 vCPU-hours.", "A calculation may also rest on runs that weren't added for it."]}}